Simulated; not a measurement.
{"formula": "Mg8ZnN6", "space_group": "P6_3/mcm", "property": "dielectric response", "method": {"name": "r²SCAN perturbation theory, at 0 K", "program": "dft", "known_error": "In our tests against measurements, in r²SCAN, electronic permittivities of main-group and closed-shell compounds were typically 4% too high (65 crystals), and static ones under 20 were 4% off (85, mostly measured at room temperature)."}, "notes": ["The indices and the reflectance, at normal incidence, hold well below the gap and above the vibrations, and the polarisability is by Clausius and Mossotti's relation. A single permittivity is a mean over directions, and the single index and the reflectance follow from the mean electronic permittivity. The principal indices are listed lowest first, and the birefringence is their spread.", "Tensors have x along a and y in the plane of a and b, and a Born tensor is that of the atom at its site's listed position, with a row for each direction of the field. An element's sites are numbered in the structure's order.", "The listed frequencies are harmonic, at Γ and transverse, with each degenerate set given once, and a negative one is imaginary. Stability away from Γ wasn't calculated.", "The remaining notes are on the crystal's structure and ground state.", "The gap in r²SCAN is typically 20 to 30% too narrow, by our tests."], "caution": "Some of these results are doubtful; see the notes after them.", "structure": {"cell": {"a": 5.941, "c": 12.168}, "sites": [["Mg", "4c", "1/3", "2/3", 0.25], ["Mg", "12k", 0.3288, 0, 0.0796], ["Zn", "2a", 0, 0, 0.25], ["N", "2b", 0, 0, 0], ["N", "4d", "1/3", "2/3", 0], ["N", "6g", 0.3304, 0, 0.25]], "relaxed_in": "r²SCAN", "starting_structure": "a calculated one from the Alexandria database"}, "values": {"static_permittivity": 13.6, "electronic_permittivity": 5.18, "ionic_permittivity": 8.37, "refractive_index": 2.28, "principal_refractive_indices": [2.242, 2.242, 2.343], "birefringence": 0.101, "reflectance_below_the_gap": 0.152, "electronic_polarisability_Å3_per_formula_unit": 25.8, "static_permittivity_tensor": [[10.2, 0, 0], [0, 10.2, 0], [0, 0, 20.2]], "electronic_permittivity_tensor": [[5.02, 0, 0], [0, 5.02, 0], [0, 0, 5.49]], "born_charges_e": [{"site": "Mg1", "mean": 1.76, "tensor": [[1.63, -0.17, 0], [0.17, 1.63, 0], [0, 0, 2.02]]}, {"site": "Mg2", "mean": 1.75, "tensor": [[1.73, 0, -0.12], [0, 1.75, 0], [-0.06, 0, 1.79]]}, {"site": "Zn", "mean": 1.8, "tensor": [[2.06, 0, 0], [0, 2.06, 0], [0, 0, 1.28]]}, {"site": "N1", "mean": -2.72, "tensor": [[-2.72, 0, 0], [0, -2.72, 0], [0, 0, -2.71]]}, {"site": "N2", "mean": -2.69, "tensor": [[-2.74, 0, 0], [0, -2.74, 0], [0, 0, -2.59]]}, {"site": "N3", "mean": -2.58, "tensor": [[-2.64, 0, 0], [0, -2.38, 0], [0, 0, -2.71]]}], "infrared_active_frequencies_cm-1": [96, 171, 175, 209, 279, 313, 352, 370, 406, 456, 464, 509, 564, 605, 666], "permittivity_that_each_adds": [0.87, 0.0, 2.65, 0.16, 0.3, 0.1, 0.13, 0.05, 2.26, 0.69, 0.01, 0.07, 0.34, 0.65, 0.08], "other_optical_frequencies_cm-1": [-8, 122, 130, 133, 176, 201, 214, 234, 238, 239, 248, 252, 276, 278, 289, 298, 312, 348, 348, 363, 364, 370, 370, 381, 384, 406, 428, 434, 439, 478, 491, 494, 498, 549, 551, 553, 589, 597, 605, 608, 615, 666, 670], "highest_polar_longitudinal_frequency_cm-1": 718}, "ground_state": {"method": "r²SCAN", "program": "dft", "energy_above_hull_meV_per_atom": 51, "magnetic_order": "none"}, "notes_on_the_results": {"notes": ["The k-mesh may be coarse for the vibrations. It wasn't refined further, since a small error in their forces would change the static permittivity by under 4%.", "Of the 8.37 that the ions add to the mean permittivity, 2.65 comes from the vibration at 175 cm⁻¹ (kinetic energy 35% Mg, 32% N and 32% Zn), 2.26 from that at 406 cm⁻¹ (77% N and 23% Mg) and 0.87 from that at 96 cm⁻¹ (53% Mg and 41% Zn).", "The lowest optical vibration's kinetic energy is 88% Mg and 12% N, and the highest one's 69% N and 31% Mg.", "The lowest frequency is too near zero to tell whether the crystal would distort, since for such a vibration a real one under 27 cm⁻¹ can't be told from an imaginary one.", "By site, the lowest vibration's kinetic energy is 58% Mg1, 30% Mg2 and 12% N2.", "The structure's symmetry forbids piezoelectricity."]}, "run_times": {"this_property": ["r²SCAN DFPT Γ-point phonons, permittivity and Born charges with their ground state (30 atoms, 75 k-points, further k-points of its own for the field's response): 7 s on one H100 GPU."]}}